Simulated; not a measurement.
{"formula": "Sr5CaAg6", "space_group": "Immm", "property": "plasma frequency and Fermi velocity", "method": {"name": "r²SCAN", "program": "The DFT code and BoltzTraP2 26.3.1", "known_error": "In our tests on 28 metals, its plasma frequencies missed the measured ones by 13% in the median and were mostly too high, most of all in the magnets Fe and FeSn, at 1.7 and 2.6 times the measured."}, "notes": ["BoltzTraP2 interpolated the bands from 14700 irreducible k-points. The sums over the Fermi surface are at 300 K, without spin–orbit coupling. The plasma frequency is Drude's, unscreened. All electrons are taken to have one mean free path λ, which isn't calculated. Correlations that make electrons heavier are left out."], "structure": {"cell": {"a": 5.479, "b": 7.696, "c": 16.41}, "sites": [["Sr", "2a", 0, 0, 0], ["Sr", "4i", 0, 0, 0.3311], ["Sr", "4j", 0.5, 0, 0.1645], ["Ca", "2d", 0.5, 0, 0.5], ["Ag", "4h", 0, 0.2302, 0.5], ["Ag", "8l", 0, 0.2606, 0.1617]], "relaxed_in": "r²SCAN", "starting_structure": "a calculated one from the Alexandria database"}, "values": {"plasma_frequency_eV": 5.06, "rms_fermi_velocity_1e5_m_per_s": 6.02, "resistivity_times_mean_free_path_1e-16_ohm_m2": 12.5, "lowest_plasma_frequency_eV": 4.92, "highest_plasma_frequency_eV": 5.19, "resistivity_times_mean_free_path_along_best_axis_1e-16_ohm_m2": 11.9, "resistivity_times_mean_free_path_along_worst_axis_1e-16_ohm_m2": 13.2}, "ground_state": {"method": "r²SCAN", "program": "dft", "energy_above_hull_meV_per_atom": 62, "magnetic_order": "none"}, "notes_on_the_results": {"notes": ["The plasma frequency is 5.19 eV along b, 5.08 along c and 4.92 along a, with a root mean square of 5.06. On their own k-mesh, these sums have 0.78 states per eV and atom at the Fermi level.", "The resistivity times λ is 11.9 × 10⁻¹⁶ Ω m² along b, 12.3 along c and 13.2 along a, with a harmonic mean of 12.5."]}, "run_times": {"this_property": ["r²SCAN single point with band energies, 34 runs (12 atoms, 135 k-points): from 13 s (bands at 48 k-points) to 56 s (bands at 853 k-points) on 16 vCPUs, summing to 20 min.", "BoltzTraP2, band interpolation and Boltzmann transport, 5 runs (12 atoms, 8 bands): from 4 s (48 irreducible k-points) to 22 s (1,734 irreducible k-points) on 4 vCPUs (AMD EPYC), summing to 48 s.", "BoltzTraP2, band interpolation and Boltzmann transport, 2 runs (12 atoms, 8 bands): 79 s (5,117 irreducible k-points) and 15 min (14,700 irreducible k-points) on 32 vCPUs (Intel Xeon).", "Together these used 14 vCPU-hours."]}}